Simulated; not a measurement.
{"step": "BH3* + F* → BH2* + HF*", "face": "Mo(321)", "about": "Part of a network of reactions for the thermal atomic layer deposition of Mo on itself. The slab was cut from the crystal at rev-vdW-DF2's lattice (a = 3.149 Å), and is 8.2 Å thick, with its lowest 45% of atoms held. It has narrow (110) terraces, between close-packed steps. In rev-vdW-DF2's tests of this slab with Cl, CO and an adatom, a finer k-mesh than the energies' moved an energy of adsorption by up to 0.02 eV (0.9%), a wider cell (where the site was the same) by 0.010 eV (0.5%), and more held layers by 0.007 eV (0.4%), where the percentages are of those energies' mean size.", "method": "Plane-wave PAW DFT in our DFT code. rev-vdW-DF2 made the structures and vibrations, from starts that learned potentials proposed, and r²SCAN+rVV10, optB88-vdW and RPBE are single points on those structures. optB88-vdW is close kin to rev-vdW-DF2, so their agreement shows little, and RPBE has no dispersion, so it binds large fragments too weakly. A star marks what is adsorbed. Each fragment is alone in its cell on a clean face, where a film that grows is crowded and rough. Energies are electronic, with no zero-point energy unless they say so. The slab is Mo66, with its lowest 30 atoms held, in a cell of 1.11 nm² by 22.5 Å, with a dipole correction. Its k-mesh is 2×2 shifted for structures and 3×3 for energies, which are extrapolated from a Gaussian smearing of 0.2 eV. Each energy had a search for lower electronic states. rev-vdW-DF2's also tested for a magnet, and the other methods have spin only where it found one. Wavenumbers are with the slab held still, so by the reduced mass the stretch of a bond to one of its atoms is too low, by up to about half where that atom is much the lighter. Reactants and products are each at their lowest found, and apart, from runs that aren't among those timed here. Atoms count as bonded within 1.22 times the sum of their covalent radii plus 0.1 Å, and hollows of different stacking aren't told apart.", "search": "The learned potential PET-MAD began 18 scans and 40 guesses with the bonds half made, and refined the lowest, which it also tried at 24 other places. Another learned potential climbed from 32 copies of the lowest tops. DFT tried 3 of the lowest paths, and a lower one may exist. Moves between sites and conformers are taken to be faster than the step. One calculator jumped between all these structures, which is the likely cause of any warning on its trajectory's energy.", "known_errors": ["Against 15 barriers of small molecules on Ru, Rh, Ir and NiAl, derived from measurements (three are those of functionals that match molecular beams, one of them RPBE), the mean absolute error was 0.41 eV (46% of the mean size) in rev-vdW-DF2, 0.50 (55%) in r²SCAN+rVV10, 0.35 (39%) in optB88-vdW and 0.16 (18%) in RPBE. On average rev-vdW-DF2 put the 7 from the gas 0.56 eV (77%) too low, the 5 splittings on the surface 0.29 eV (31%) too low and the 3 recombinations 0.28 eV (22%) too high. In rev-vdW-DF2, 29 differences between them of over 0.2 eV (0.87 on average) were 58% off, and 86% had the right sign. So rev-vdW-DF2 missed our pass mark (0.2 eV and 25%, with differences under 50% off and 85% right in sign). RPBE met it. Trends between faces are barely tested. No measured case had a halogen, a precursor or a large ligand, or was on Mo or a silicide.", "A random 162 steps were searched again on PET-MAD alone, about three times as hard and from another seed. In rev-vdW-DF2 its top was over 0.1 eV lower (about 14% of a typical barrier) in 24, and that much higher in 11. Only 10 of the lower ones were converged saddles that lead to the products, and those were at most 0.5 eV lower.", "As a test of the program alone, VASP made r²SCAN+rVV10 single points on the same structures for 1099 steps of smaller fragments without spin. Its barriers differed from our DFT code's by a mean 0.004 eV (0.6% of their mean size), and by at most 0.03."], "outcome": "The top is a saddle that was converged on DFT's forces, with a negative curvature along its mode. DFT relaxations from its two sides gave the structures before and after it. Those could stop at 0.05 eV/Å, so either may be a shelf and no true minimum.", "top_above_the_reactants_eV": {"rev-vdW-DF2": 1.74, "r²SCAN+rVV10": 1.9, "optB88-vdW": 1.8, "RPBE": 1.73, "range": "0.17 eV, 9% of their mean size (0.16 eV without RPBE)"}, "reaction_energy_eV": {"rev-vdW-DF2": 1.49, "r²SCAN+rVV10": 1.63, "optB88-vdW": 1.55, "RPBE": 1.39, "range": "0.24 eV, 16% of their mean size (0.14 eV without RPBE)", "signs": "agree"}, "rates": {"about": "By transition-state theory, at kT/h over the highest in free energy of the top and the two sides, with no tunnelling, diffusion or count of equivalent paths. Where two fragments meet, a constant is per site, and is to be multiplied by both coverages. The adsorbate's atoms vibrate harmonically on a rigid slab, with imaginary modes and those under 50 cm⁻¹ raised to that, which understates the entropy of what is loosely bound.", "°C": [200, 300, 400], "forward": {"rev-vdW-DF2_zero_point_change_to_the_top_eV": -0.09, "rev-vdW-DF2_prefactor_over_the_top_at_300_°C_per_s": "1.3e+13", "log10_rate_constant_per_s": {"rev-vdW-DF2": [-4.6, -1.4, 0.8], "r²SCAN+rVV10": [-6.3, -2.9, -0.4], "optB88-vdW": [-5.3, -2.0, 0.3], "RPBE": [-4.5, -1.4, 0.8], "range": [1.8, 1.5, 1.2], "range_without_RPBE": [1.7, 1.5, 1.2]}}, "backward": {"rev-vdW-DF2_zero_point_change_to_the_top_eV": -0.1, "rev-vdW-DF2_prefactor_over_the_top_at_300_°C_per_s": "1.5e+12", "log10_rate_constant_per_s": {"rev-vdW-DF2": [10.6, 10.9, 11.1], "r²SCAN+rVV10": [10.3, 10.7, 10.9], "optB88-vdW": [10.5, 10.8, 11.0], "RPBE": [9.6, 10.0, 10.4], "range": [1.0, 0.9, 0.7], "range_without_RPBE": [0.3, 0.2, 0.2]}}}, "in_rev-vdW-DF2": {"apart": {"BH3*": "B to 4 Mo; H to 1 Mo (×3)", "F*": "F to 2 Mo", "BH2*": "B to 4 Mo; H to 1 Mo (×2)", "HF*": "F to 1 Mo"}, "along_the_path": {"before": {"eV_against_the_top_on_the_structures_mesh": -1.78, "parting_B1–H3_Å": 1.4, "forming_H3–F5_Å": 3.46, "bonded": "B to 4 Mo; H to 1 Mo (×3); F to 2 Mo"}, "top": {"eV_against_the_top_on_the_structures_mesh": 0.0, "parting_B1–H3_Å": 1.76, "forming_H3–F5_Å": 1.17, "bonded": "B to 4 Mo; H to 1 Mo (×2); F to 1 Mo"}, "after": {"eV_against_the_top_on_the_structures_mesh": -0.23, "parting_B1–H3_Å": 3.32, "forming_H3–F5_Å": 0.99, "bonded": "B to 4 Mo; H to 1 Mo (×2); F to 1 Mo"}}, "at_the_top": {"bonds_to_the_slab_Å": {"B1–Mo(s)": [2.3, 2.32, 2.37, 2.4], "H2–Mo(s)": [1.97], "H4–Mo(s)": [1.94], "F5–Mo(s)": [2.17]}, "own_bonds_Å": {"B1–H2": 1.29, "B1–H4": 1.3, "H3–F5": 1.17}, "bader_charge_e": -1.15, "bader_charges_e": {"B1": 0.23, "H2": -0.51, "H3": 0.34, "H4": -0.51, "F5": -0.7}, "work_function_eV": {"clean": 4.45, "with_it": 4.62}, "d_band_centre_of_the_bonded_atoms_when_clean_eV": -0.19, "largest_move_of_a_slab_atom_Å": 0.15, "wavenumbers_cm-1": "981i 96 187 317 383 427 474 488 533 752 997 1006 1356 1841 1850", "structure_Å": "B1 0.00 0.00 0.40; H2 -0.29 -0.85 1.33; H3 -1.45 0.85 0.91; H4 0.95 0.61 1.03; F5 -2.30 0.83 1.71; Mo(s) 0.78 -1.27 -1.48; Mo(s) -1.27 0.62 -1.44; Mo(s) 1.68 1.14 -0.68; Mo(s) -1.18 -2.02 0.02; Mo(s) -3.37 -0.13 0.09"}}, "run_times": ["a search for a fragment's poses with the learned potential PET-MAD (70 atoms): 90 s on 16 vCPUs (Intel Xeon).", "a search for a step's saddles with the learned potential PET-MAD (71 atoms): 1,331 s on 16 vCPUs (AMD EPYC).", "rev-vdW-DF2 search for a saddle and its ends in our DFT code, with the learned potential PET-MAD choosing the steps, 2 runs (71 atoms): 454 to 1,735 s each on 16 vCPUs (AMD EPYC, Intel Xeon).", "rev-vdW-DF2 relaxation of a slab in our DFT code (66 atoms): 29 s on 16 vCPUs (AMD EPYC).", "rev-vdW-DF2 single point on a slab in our DFT code, with a search for lower electronic states, 3 runs (66 to 71 atoms): 15 to 465 s each on 16 vCPUs (AMD EPYC, Intel Xeon).", "r²SCAN+rVV10 single point on a slab in our DFT code, with a search for lower electronic states, 2 runs (66 to 71 atoms): 109 to 252 s each on 16 vCPUs (AMD EPYC).", "optB88-vdW single point on a slab in our DFT code, with a search for lower electronic states, 2 runs (66 to 71 atoms): 31 to 186 s each on 16 vCPUs (AMD EPYC, Intel Xeon).", "RPBE single point on a slab in our DFT code, with a search for lower electronic states, 2 runs (66 to 71 atoms): 29 to 53 s each on 16 vCPUs (AMD EPYC).", "searches for saddles and their ends with a learned potential, and not DFT (71 atoms): 18 s on one shared H100.", "rev-vdW-DF2 force constants of an adsorbate by finite differences in our DFT code (71 atoms): 492 s on 16 vCPUs (AMD EPYC)."]}